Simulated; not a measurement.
{"material": "R-3m Ti₅Al₂C₃(0001) on Fm-3m NbC(100)", "family": "joints between two conductors", "design": {"substrate": "NbC", "film": "Ti5Al2C3", "fit": 1}, "method": "One abrupt interface between two stoichiometric slabs in vacuum, at 0 K, with the film strained to the substrate. Indices are on the axes of each space group's standard setting. Each crystal was relaxed beforehand in r²SCAN+rVV10 in VASP. The learned potential PET-MAD ranked its faces and endings, and with D3 chose the arrangement, and but for magnetic metals and some other magnets set the film's thinning and inner displacements and each slab's far face, which DFT holds as they are. r²SCAN+rVV10 in our DFT code (PAW, 480 eV, dipole correction) relaxed up to 6 Å on each side of the interface, and the same atoms of each slab alone, for up to three pairs of endings. The values are those of the pair with the highest work of separation less the cost of its two cuts, which is the potential's less what the bare slabs gain in DFT.", "check_against_measurements": {"summary": "The works were compared with published values for 30 pairs. The 6 pairs of solid elements, whose values rest on estimated surface energies, were 0.27 J/m² off (root mean square), but the 24 of a metal on a carbide, nitride or boride, mostly measured as liquid drops and then raised by 28% (the median by which the solid metals' calculated surface energies exceed their liquids' measured surface tensions), were 1.3 J/m² too high on average, and their differences hardly beat predicting none (1.15 against 1.26 J/m²). The work functions of 41 faces, nearly all of elements, were 0.31 eV off, and 0.11 eV too low on average. Works between other compounds, and the distance, are unchecked. About a fifth of the library was added after this comparison: most of its magnets, ordered alloys and semimetals, every crystal of over 24 atoms, and those with Pr, Nd or a noble gas.", "properties": {"work of separation": {"bar": "missed, with an error in a change of 1.18 J/m², against a bar of 0.45 and 1.44 for predicting no change", "least_change_taken_as_resolved": "1.45 J/m²"}, "contact potential": {"bar": "missed, with an error in a change of 0.41 eV, against a bar of 0.30 and 0.82 for predicting no change", "least_change_taken_as_resolved": "0.45 eV"}}}, "warnings": ["Nothing tests how far the two crystals would react in time, or whether this interface could be grown. Other faces, endings or oxygen contents can give very different values."], "substrate": {"formula": "NbC", "space_group": "Fm-3m", "lattice_lengths_A": [4.475, 4.475, 4.475], "face": "(100)", "cells_in_the_ending": 1, "outer_planes_before_relaxing": "NbC, NbC at 2.2 Å", "on_the_relaxed_bare_face": "each element's outermost atom lies at a depth of 0.0 Å for C and 0.2 Å for Nb", "bare_work_function_eV": 3.7}, "film": {"formula": "Ti5Al2C3", "space_group": "R-3m", "lattice_lengths_A": [3.061, 3.061, 48.44], "face": "(0001)", "cells_in_the_ending": 1, "outer_planes_before_relaxing": "Ti, C at 1.1 Å, Ti at 2.4 Å", "on_the_relaxed_bare_face": "each element's outermost atom lies at a depth of 0.0 Å for Ti, 1.0 Å for C and 6.9 Å for Al", "note": "The lattice lengths are the unstrained crystal's, and the bare levels the strained film's.", "bare_work_function_eV": 4.75}, "fit": "6 cells of Ti₅Al₂C₃(0001) on 5 of NbC(100), with [1-210] along [011], in 50.1 Å² and 120 atoms; the film is strained by +3.4% and −0.5% in the plane and −0.7% along its normal", "values": {"work_of_separation_J_per_m2": 3.75, "shortest_distance_across_A": 2.23, "contact_potential_eV": 1.05}, "standard_errors": {}, "definitions": {"work_of_separation_J_per_m2": "The energy to part the interface into two relaxed slabs, with the film still strained.", "shortest_distance_across_A": "The shortest distance between an atom of the substrate and one of the film.", "contact_potential_eV": "The film's work function less the substrate's, on the bare faces that join."}, "search": ["the learned potential PET-MAD, with D3's dispersion, relaxed 30 placings of 3 pairs of endings, and has a work of separation of 4.30 J/m² for this one", "NbC ends, before relaxing and in one cell of its face, in NbC, NbC at 2.2 Å", "Ti₅Al₂C₃ ends, before relaxing and in one cell of its face, in Ti, C at 1.1 Å, Ti at 2.4 Å"], "other_endings": [], "bonding": "shortest distance across 2.23 Å (Ti–C, the film's atom first); contacts within 1.17 times their covalent radii and 0.7 Å of both atoms' shortest: Ti–C 20.0 per nm² at 2.23–2.55 Å, Ti–Nb 12.0 per nm² at 2.65–2.94 Å", "structure": {"cell_A": [[3.164, 0.0, 0.0], [0.0, 15.822, 0.0], [0.0, 0.0, 40.32]], "symbols": "Nb C Nb C Nb C Nb C Nb C Nb C Nb C Nb C Nb C Nb C Nb C Nb C Nb C Nb C Nb C Nb C Nb C Nb C Nb C Nb C Nb C Nb C Nb C Nb C Nb C Nb C Nb C Nb C Nb C Nb C Al Ti C Ti Al Ti C Ti C Ti Al Ti C Ti Al Ti C Ti C Ti Al Ti C Ti Al Ti C Ti C Ti Al Ti C Ti Al Ti C Ti C Ti Al Ti C Ti Al Ti C Ti C Ti Al Ti C Ti Al Ti C Ti C Ti", "substrate_atoms": 60, "positions_from_the_learned_potential_A": [[1.59, 1.58, 6.76], [0.0, 0.0, 6.55], [0.0, 15.82, 8.88], [1.58, 1.58, 8.83], [1.58, 1.58, 11.08], [0.0, 0.0, 11.08], [0.01, 15.82, 13.34], [1.58, 1.58, 13.32], [1.58, 1.59, 15.55], [3.16, 0.0, 15.52], [0.0, 15.81, 17.59], [1.58, 1.55, 18.15], [1.59, 4.75, 6.76], [0.0, 3.16, 6.55], [0.0, 3.16, 8.88], [1.58, 4.75, 8.83], [1.58, 4.75, 11.08], [0.0, 3.16, 11.08], [0.0, 3.18, 13.34], [1.58, 4.75, 13.29], [1.58, 4.73, 15.52], [3.16, 3.15, 15.51], [3.16, 3.15, 17.6], [1.58, 4.69, 17.84], [1.59, 7.91, 6.76], [0.0, 6.33, 6.55], [0.0, 6.33, 8.88], [1.58, 7.91, 8.83], [1.58, 7.91, 11.08], [0.0, 6.33, 11.08], [0.0, 6.35, 13.36], [1.58, 7.91, 13.37], [1.58, 7.94, 15.64], [3.16, 6.33, 15.56], [3.16, 6.23, 17.63], [1.58, 7.89, 18.3], [1.59, 11.08, 6.76], [0.0, 9.49, 6.55], [0.0, 9.49, 8.88], [1.58, 11.07, 8.83], [1.58, 11.08, 11.08], [0.0, 9.49, 11.08], [0.0, 9.48, 13.43], [1.58, 11.06, 13.36], [1.58, 11.05, 15.58], [3.16, 9.5, 15.66], [0.0, 9.5, 17.8], [1.58, 11.11, 18.49], [1.59, 14.24, 6.76], [0.0, 12.66, 6.55], [0.0, 12.66, 8.88], [1.58, 14.24, 8.83], [1.58, 14.24, 11.08], [0.0, 12.66, 11.08], [3.16, 12.65, 13.36], [1.58, 14.23, 13.29], [1.58, 14.24, 15.5], [3.16, 12.65, 15.55], [3.16, 12.75, 17.62], [1.58, 14.28, 17.83], [0.02, 10.38, 33.77], [1.59, 11.24, 31.56], [1.59, 9.47, 30.41], [0.01, 10.35, 29.28], [1.59, 11.22, 27.04], [0.01, 10.35, 24.76], [1.59, 9.48, 23.75], [1.59, 11.24, 22.47], [0.01, 10.32, 21.29], [1.59, 9.5, 20.15], [1.6, 7.74, 33.77], [0.01, 8.6, 31.56], [0.01, 6.84, 30.41], [1.59, 7.71, 29.28], [0.01, 8.58, 27.04], [1.59, 7.71, 24.76], [0.01, 6.82, 23.73], [0.0, 8.6, 22.49], [1.59, 7.76, 21.28], [0.01, 7.1, 20.12], [0.02, 5.11, 33.77], [1.59, 5.96, 31.56], [1.59, 4.2, 30.41], [0.01, 5.08, 29.28], [1.59, 5.95, 27.04], [0.01, 5.07, 24.76], [1.59, 4.2, 23.69], [1.59, 5.96, 22.41], [0.01, 5.16, 21.07], [1.59, 4.31, 19.98], [1.6, 2.47, 33.77], [0.01, 3.32, 31.56], [0.01, 1.56, 30.41], [1.59, 2.44, 29.28], [0.01, 3.31, 27.04], [1.59, 2.44, 24.76], [0.01, 1.56, 23.68], [0.0, 3.33, 22.37], [1.59, 2.49, 21.1], [0.0, 1.6, 20.01], [0.02, 15.65, 33.77], [1.59, 0.69, 31.56], [1.59, 14.75, 30.41], [0.01, 15.62, 29.28], [1.59, 0.67, 27.04], [0.01, 15.62, 24.76], [1.59, 14.75, 23.68], [1.59, 0.68, 22.36], [0.01, 15.6, 21.05], [1.59, 14.65, 19.99], [1.6, 13.02, 33.77], [0.01, 13.87, 31.56], [0.01, 12.11, 30.41], [1.59, 12.99, 29.28], [0.01, 13.86, 27.04], [1.59, 12.98, 24.76], [0.01, 12.12, 23.72], [0.01, 13.86, 22.38], [1.59, 12.94, 21.13], [0.01, 11.89, 20.1]], "relaxed_positions_A": [[1.59, 1.58, 6.76], [0.0, 0.0, 6.55], [0.0, 15.82, 8.88], [1.58, 1.58, 8.83], [1.58, 1.58, 11.08], [0.0, 0.0, 11.08], [0.0, 15.81, 13.31], [1.58, 1.58, 13.3], [1.58, 1.59, 15.48], [3.16, 0.0, 15.51], [0.0, 15.84, 17.59], [1.58, 1.56, 18.22], [1.59, 4.75, 6.76], [0.0, 3.16, 6.55], [0.0, 3.16, 8.88], [1.58, 4.75, 8.83], [1.58, 4.75, 11.08], [0.0, 3.16, 11.08], [0.0, 3.18, 13.31], [1.58, 4.75, 13.28], [1.58, 4.71, 15.49], [3.16, 3.16, 15.5], [3.16, 3.14, 17.61], [1.58, 4.68, 17.82], [1.59, 7.91, 6.76], [0.0, 6.33, 6.55], [0.0, 6.33, 8.88], [1.58, 7.91, 8.83], [1.58, 7.91, 11.08], [0.0, 6.33, 11.08], [0.0, 6.33, 13.34], [1.58, 7.92, 13.34], [1.58, 7.94, 15.58], [3.16, 6.33, 15.55], [3.16, 6.22, 17.62], [1.58, 7.89, 18.31], [1.59, 11.08, 6.76], [0.0, 9.49, 6.55], [0.0, 9.49, 8.88], [1.58, 11.07, 8.83], [1.58, 11.08, 11.08], [0.0, 9.49, 11.08], [0.0, 9.48, 13.38], [1.58, 11.07, 13.34], [1.58, 11.06, 15.53], [3.16, 9.49, 15.62], [0.0, 9.5, 17.79], [1.58, 11.08, 18.5], [1.59, 14.24, 6.76], [0.0, 12.66, 6.55], [0.0, 12.66, 8.88], [1.58, 14.24, 8.83], [1.58, 14.24, 11.08], [0.0, 12.66, 11.08], [3.16, 12.66, 13.34], [1.58, 14.24, 13.28], [1.58, 14.25, 15.49], [3.16, 12.66, 15.54], [3.16, 12.77, 17.62], [1.58, 14.29, 17.81], [0.01, 10.39, 33.82], [1.59, 11.24, 31.61], [1.59, 9.48, 30.46], [0.01, 10.36, 29.32], [1.58, 11.23, 27.09], [0.0, 10.35, 24.81], [1.58, 9.49, 23.79], [1.58, 11.24, 22.5], [0.0, 10.32, 21.31], [1.58, 9.5, 20.18], [1.59, 7.75, 33.82], [0.01, 8.61, 31.61], [0.01, 6.84, 30.46], [1.59, 7.72, 29.32], [0.0, 8.59, 27.09], [1.58, 7.72, 24.81], [0.0, 6.84, 23.76], [0.0, 8.61, 22.52], [1.58, 7.76, 21.3], [0.0, 7.08, 20.15], [0.01, 5.11, 33.82], [1.59, 5.97, 31.61], [1.59, 4.21, 30.46], [0.01, 5.08, 29.32], [1.58, 5.95, 27.09], [0.0, 5.08, 24.81], [1.58, 4.21, 23.73], [1.58, 5.96, 22.44], [0.0, 5.16, 21.09], [1.58, 4.26, 20.01], [1.59, 2.48, 33.82], [0.01, 3.33, 31.61], [0.01, 1.57, 30.46], [1.59, 2.45, 29.32], [0.0, 3.32, 27.09], [1.58, 2.44, 24.81], [0.0, 1.57, 23.72], [0.0, 3.34, 22.42], [1.58, 2.47, 21.15], [0.0, 1.6, 20.07], [0.01, 15.66, 33.82], [1.59, 0.69, 31.61], [1.59, 14.75, 30.46], [0.01, 15.63, 29.32], [1.58, 0.68, 27.09], [0.0, 15.63, 24.81], [1.58, 14.76, 23.72], [1.58, 0.68, 22.42], [0.0, 15.6, 21.08], [1.58, 14.66, 20.02], [1.59, 13.02, 33.82], [0.01, 13.88, 31.61], [0.01, 12.12, 30.46], [1.59, 12.99, 29.32], [0.0, 13.86, 27.09], [1.58, 12.99, 24.81], [0.0, 12.13, 23.76], [0.0, 13.86, 22.42], [1.58, 12.94, 21.17], [0.0, 11.91, 20.13]], "largest_force_eV_per_A": 0.035}, "run_times": ["structure search with the learned potential PET-MAD and D3 (120 atoms): 158 s on 16 vCPUs (AMD EPYC).", "r²SCAN+rVV10 relaxation of a slab in our DFT code, 3 runs (60 to 120 atoms): 106 to 373 s each on 16 vCPUs (AMD EPYC, Intel Xeon).", "r²SCAN+rVV10 single point of a slab in our DFT code, 3 runs (60 to 120 atoms): 59 to 179 s each on 16 vCPUs (Intel Xeon)."]}